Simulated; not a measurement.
{"formula": "Bi4GeSe7", "space_group": "P-3m1", "property": "Seebeck coefficient against doping and temperature", "of": {"carriers": "holes"}, "method": {"name": "Boltzmann equation at a constant relaxation time, on r²SCAN's bands with spin–orbit coupling and without rVV10", "program": "The DFT code and BoltzTraP2 26.3.1", "known_error": "In our tests on six undoped semimetals at 300 K, it had the wrong sign in four, and missed the measured coefficients by 9 to 177 μV/K. In later tests with the DFT code on ScAs and WSi₂, whose bands overlap by over 1 eV, it had the right signs, and missed their small coefficients by up to 7 μV/K. In our tests on 18 doped crystals with gaps under 1 eV in r²SCAN, it missed 76 measured coefficients by 24 μV/K in the median, and nine in ten by under 100. Our checks add no k-points between the lines that a note describes, so a value can occasionally be off by several times what they show, above all where many bands cross near an edge, as in a supercell."}, "notes": ["The undoped values hang on the gap, and the coefficient above all on the assumption that electrons and holes have the same relaxation time.", "Each mass is that of one parabolic band with as many holes and the same conductivity or Seebeck coefficient. Those are of the holes alone, and count the undoped crystal's own among them.", "The values without an axis are for grains of all orientations side by side.", "While one sign of carrier conducts, the coefficient depends on how the relaxation time changes with energy, and not on its length. The second set of values has scattering in proportion to the density of states, which in doped crystals missed measurements by more, nearly always falling short, and sometimes had the wrong sign.", "The highest power factor is sought among the dopings of 10¹⁷ to 10²¹ per cm³ that give the coefficient the carriers' own sign, and leave the Fermi level within 0.5 eV of the gap.", "Doping only moves the Fermi level in the static crystal's bands, which is crude at 10²¹ per cm³. Phonon drag and polarons are left out, and whether the crystal can be so doped or so heated isn't calculated.", "The remaining notes are on the crystal's structure and ground state.", "The ground state's two gaps alone don't show whether spin–orbit coupling has inverted the bands.", "Without spin–orbit coupling, the gap in r²SCAN+rVV10 of a compound of Pb, Bi or Po can be far wider than the real one, as it is in PbTe and Bi₂Te₃.", "With spin–orbit coupling a gap in r²SCAN+rVV10 is usually too narrow, unless the bands are inverted, so it needn't be nearer the real one than the gap without."], "caution": "Some of these results are doubtful; see the notes after them.", "structure": {"cell": {"a": 4.114, "c": 22.826}, "sites": [["Bi", "2d", "1/3", "2/3", 0.1542], ["Bi", "2d", "1/3", "2/3", 0.4147], ["Ge", "1a", 0, 0, 0], ["Se", "1b", 0, 0, 0.5], ["Se", "2c", 0, 0, 0.2228], ["Se", "2d", "1/3", "2/3", 0.654], ["Se", "2d", "1/3", "2/3", 0.9321]], "relaxed_in": "r²SCAN+rVV10", "starting_structure": "a calculated one from the Alexandria database"}, "values": {"net_doping_per_cm3": [1e+18, 1e+19, 1e+20, 1e+21], "seebeck_coefficient_microvolt_per_K": {"300 K": [283, 186, 145, 54], "600 K": [-11, 227, 232, 95], "900 K": [-38, 17, 241, 128]}, "seebeck_coefficient_with_scattering_by_density_of_states_microvolt_per_K": {"300 K": [148, 56, -13, -6], "600 K": [-113, -28, 30, -14], "900 K": [-95, -96, -26, -6]}, "seebeck_coefficient_by_axis_microvolt_per_K": {"a": {"300 K": [282, 183, 132, 59], "600 K": [-37, 204, 226, 98], "900 K": [-62, -12, 229, 128]}, "c": {"300 K": [286, 220, 213, null], "600 K": [268, 375, 265, null], "900 K": [286, 315, 299, null]}}, "conductivity_over_relaxation_time_1e18_per_ohm_m_s": {"300 K": [0.11, 0.79, 5.5, 33], "600 K": [0.56, 0.68, 4.1, 26], "900 K": [1.8, 1.7, 3.2, 20]}, "conductivity_over_relaxation_time_by_axis_1e18_per_ohm_m_s": {"a": {"300 K": [0.14, 1.1, 6.9, 40], "600 K": [0.77, 0.89, 5.1, 31], "900 K": [2.5, 2.4, 4.0, 25]}, "c": {"300 K": [0.034, 0.22, 2.8, 20], "600 K": [0.14, 0.27, 2.2, null], "900 K": [0.38, 0.46, 1.6, null]}}, "undoped_seebeck_coefficient_microvolt_per_K": {"300 K": -74, "600 K": -45, "900 K": -43}, "undoped_seebeck_coefficient_with_scattering_by_density_of_states_microvolt_per_K": {"300 K": -135, "600 K": -117, "900 K": -95}, "undoped_seebeck_coefficient_by_axis_microvolt_per_K": {"a": {"300 K": -81, "600 K": -68, "900 K": -67}, "c": {"300 K": -6, "600 K": 238, "900 K": 282}}, "undoped_conductivity_over_relaxation_time_1e18_per_ohm_m_s": {"300 K": 0.051, "600 K": 0.58, "900 K": 1.8}, "undoped_conductivity_over_relaxation_time_by_axis_1e18_per_ohm_m_s": {"a": {"300 K": 0.069, "600 K": 0.8, "900 K": 2.5}, "c": {"300 K": 0.014, "600 K": 0.13, "900 K": 0.38}}, "undoped_carriers_of_each_sign_per_cm3": {"300 K": 1.9e+17, "600 K": 3.6e+18, "900 K": 1.7e+19}, "fermi_level_below_the_valence_band_top_eV": {"300 K": [-0.02, 0.05, 0.15, 0.28], "600 K": [-0.09, -0.04, 0.09, 0.25], "900 K": [-0.14, -0.12, 0.0, 0.21]}, "conductivity_mass_in_electron_masses": {"300 K": [0.29, 0.35, 0.51, 0.85], "600 K": [0.57, 0.58, 0.69, 1.1], "900 K": [0.92, 0.93, 0.98, 1.4]}, "seebeck_mass_in_electron_masses": {"300 K": [0.28, 0.4, 1.3, 1.8], "600 K": [0.97, 1.0, 1.4, 1.7], "900 K": [1.4, 1.5, 1.5, 1.6]}, "highest_power_factor_over_relaxation_time_1e10_W_per_m_K2_s": {"300 K": 17, "600 K": 31, "900 K": 37}, "doping_at_that_power_factor_per_cm3": {"300 K": 3e+20, "600 K": 4e+20, "900 K": 5e+20}, "seebeck_coefficient_at_that_power_factor_microvolt_per_K": {"300 K": 105, "600 K": 153, "900 K": 170}, "gap_of_these_bands_eV": 0.12}, "ground_state": {"method": "r²SCAN+rVV10", "program": "dft", "energy_above_hull_meV_per_atom": 16, "magnetic_order": "none"}, "notes_on_the_results": {"notes": ["The undoped crystal's own electrons and holes change the coefficient by 10 μV/K or more up to 10¹⁸ per cm³ at 300 K, up to 10¹⁹ at 600 K and up to 10²⁰ at 900 K, and the second set's often at heavier doping and lower temperature too. Those values, of which some even have their sign reversed, hang on the gap, and on giving electrons and holes the same relaxation time. r²SCAN usually makes a gap too narrow. HSE06 gives these bands a gap of 0.23 eV.", "The bands have a gap of 0.12 eV, against a gap of 0.68 eV without spin–orbit coupling. A narrow gap or an overlap can change much with the method, and these results with it.", "The sums count the calculated bands' states within 1.2 eV of the band edges, with BoltzTraP2's limit on the Fermi function's argument (fd._FD_XMAX) set to 60. For the second set, our script finds the mean squared velocity at each energy in bins of 0.005 meV, on up to eight randomly shifted k-meshes.", "BoltzTraP2 interpolated the bands from 689 k-points that symmetry leaves distinct, and misses further points near the edges by about 1 meV. The crystal's lattice planes lie up to 22.8 Å apart, so each k-point near a band edge was put on a line of 16 across the zone, at right angles to those planes. As a check, the sums were repeated with lines of half as many, and with a Fourier series that is smoother from one line to the next, and on a coarser mesh of the interpolated bands, each time with other random shifts. That changes the given tables of Seebeck coefficients and conductivities by 5% or less, with a coefficient's size taken as at least 86 μV/K and at most 500. Any that it changes by over 5%, or doesn't give, is null, as is an axis's coefficient wherever its conductivity is. So is any mass or power factor that rests on one, or itself changes by over 10%, or whose best doping isn't settled."]}, "run_times": {"this_property": ["r²SCAN single point, 2 runs (12 atoms): 12 s (144 k-points) and 13 s (36 k-points) on 4 vCPUs (Intel Xeon).", "r²SCAN single point with band energies (12 atoms, 144 k-points, bands at 71 k-points): 10 s on 16 vCPUs (AMD EPYC).", "r²SCAN single point with band energies (12 atoms, 144 k-points, bands at 8 k-points): 10 s on 4 vCPUs (AMD EPYC).", "r²SCAN+SOC single point with band energies, 7 runs (12 atoms, 98 k-points): from 16 s (bands at 3 k-points) to 3.0 min (bands at 202 k-points) on 16 vCPUs, summing to 8.5 min.", "BoltzTraP2, band interpolation and Boltzmann transport, 4 runs (12 atoms, 9 bands): from 34 s (349 irreducible k-points) to 55 s (689 irreducible k-points) on 4 vCPUs (AMD EPYC), summing to 3.2 min.", "Together these used 2.6 vCPU-hours."]}}